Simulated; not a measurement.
{"fragment": "SiF3N(CH3)2", "formula": "SiC2H6NF3", "face": "NiSi(010)", "about": "Part of a network of reactions for the thermal atomic layer deposition of NiSi on itself. The slab was cut from the crystal at rev-vdW-DF2's lattice (a = 5.156, b = 3.364, c = 5.600 Å), and is 6.7 Å thick, with its lowest 40% of atoms held and Ni and Si outermost. In rev-vdW-DF2 its surface energy is 16% above that of the lowest face that was tried, (111), at chemical potentials midway between those of the film's equilibria with its two neighbouring solids. In rev-vdW-DF2's tests of this slab with Cl, CO and an adatom, a finer k-mesh than the energies' moved an energy of adsorption by up to 0.01 eV (0.9%), a wider cell (where the site was the same) by 0.05 eV (3.9%), and more held layers by 0.03 eV (2.3%), where the percentages are of those energies' mean size. Large adsorbates in the wide cell also shift the top atoms sideways, by up to 0.5 Å, which those tests don't cover. ", "method": "Plane-wave PAW DFT. rev-vdW-DF2 made the structures and vibrations, from starts that learned potentials proposed, and r²SCAN+rVV10, optB88-vdW and RPBE are single points on those structures. optB88-vdW is close kin to rev-vdW-DF2, so their agreement shows little, and RPBE has no dispersion, so it binds large fragments too weakly. A star marks what is adsorbed. Each fragment is alone in its cell on a clean face, where a film that grows is crowded and rough. Energies are electronic, with no zero-point energy unless they say so. The slab is Ni40Si40, with its lowest 32 atoms held, in a cell of 1.16 nm² by 25 Å, with a dipole correction. Its k-mesh is 2×2 shifted for structures and 3×3 shifted for energies, which are extrapolated from a Gaussian smearing of 0.2 eV. Each energy had a search for lower electronic states. rev-vdW-DF2's also tested for a magnet, and the other methods have spin only where it found one. Free molecules and solids were relaxed in rev-vdW-DF2 too, in cells and meshes of their own, and each method has one cutoff for them and the slab. Atoms count as bonded within 1.22 times the sum of their covalent radii plus 0.1 Å, and hollows of different stacking aren't told apart. Wavenumbers are with the slab held still, so by the reduced mass the stretch of a bond to one of its atoms is too low, by up to about half where that atom is much the lighter.", "search": "The learned potential PET-MAD relaxed 112 starts, which were made by bringing the free molecule down onto the face, so a form that lies behind a barrier isn't among them. It then tried 96 changes to the lowest. Another learned potential relaxed 144 more starts. DFT relaxed 5 of the proposed structures.", "known_errors": ["Against 9 binding energies of H, O and small molecules on Ru, Rh and Ir, derived from measurements, the mean absolute error was 0.33 eV (29% of the mean size) in rev-vdW-DF2, 0.49 (43%) in r²SCAN+rVV10, 0.33 (29%) in optB88-vdW and 0.29 (25%) in RPBE. In rev-vdW-DF2, all of them were too strong. RPBE's error is mostly that of NH₃ and two alkanes, which it binds too weakly or not at all. In rev-vdW-DF2, 7 differences between them of over 0.2 eV (0.61 on average) were 25% off, and 100% had the right sign. So rev-vdW-DF2 missed our pass mark (0.2 eV and 25%, with differences under 50% off and 85% right in sign). Trends between faces are barely tested. No measured case had a halogen, a precursor or a large ligand, or was on Mo or a compound.", "A random 75 early fragments were searched again, about three times as hard and from another seed. In rev-vdW-DF2 that found a state over 0.1 eV lower (3% of a mean formation energy) in 6 of them, by at most 0.8 eV. The larger ones among them had had about 50 to 65 starts on PET-MAD, where later ones have 112."], "adsorption_energy_eV": {"reaction": "SiF3N(CH3)2(g) → SiF3N(CH3)2*", "rev-vdW-DF2": -0.56, "r²SCAN+rVV10": -0.8, "optB88-vdW": -0.62, "RPBE": 0.64, "range": "1.44 eV, 220% of their mean size (0.24 eV without RPBE)", "signs": "differ, but only by RPBE's"}, "formation_energy_eV": {"reaction": "2 CH4(g) + NH3(g) + SiH4(g) + 3 HF(g) → SiF3N(CH3)2* + 6 H2(g)", "rev-vdW-DF2": -3.13, "r²SCAN+rVV10": -3.45, "optB88-vdW": -3.4, "RPBE": -1.01, "range": "2.44 eV, 89% of their mean size (0.32 eV without RPBE)", "signs": "agree"}, "desorption": {"about": "Whole, by detailed balance with an ideal gas, assuming that every collision sticks with no barrier, on 15 sites a nm². It may react sooner. The adsorbate's atoms vibrate harmonically on a rigid slab, with imaginary modes and those under 50 cm⁻¹ raised to that, which understates the entropy of what is loosely bound.", "°C": [200, 300, 400], "rev-vdW-DF2_zero_point_change_on_adsorbing_eV": 0.02, "free_energy_of_adsorption_at_10_Pa_eV": {"rev-vdW-DF2": [0.8, 1.08, 1.35], "r²SCAN+rVV10": [0.57, 0.84, 1.11], "optB88-vdW": [0.74, 1.01, 1.28]}, "log10_rate_constant_per_s": {"rev-vdW-DF2": [12.4, 13.3, 13.9], "r²SCAN+rVV10": [9.9, 11.2, 12.1], "optB88-vdW": [11.7, 12.7, 13.4], "range": [2.5, 2.1, 1.8]}, "unbound_at_this_structure_or_too_weakly_bound_for_a_rate_in": ["RPBE"]}, "in_rev-vdW-DF2": {"bonded": "N to 1 Si", "bonds_to_the_slab_Å": {"N5–Si(s)": [2.17]}, "own_bonds_Å": {"C1–N5": 1.5, "N5–C6": 1.5, "N5–Si10": 1.78, "Si10–F11": 1.58, "Si10–F12": 1.59, "Si10–F13": 1.58}, "bader_charge_e": -0.08, "bader_charges_e": {"C1": 0.23, "N5": -1.49, "C6": 0.24, "Si10": 3.24, "F11": -0.86, "F12": -0.84, "F13": -0.86}, "work_function_eV": {"clean": 5.01, "with_it": 4.23}, "largest_move_of_a_slab_atom_Å": 0.13, "wavenumbers_cm-1": "27 48 58 79 91 110 161 208 221 241 256 270 283 292 368 395 442 628 817 865 929 978 982 1071 1082 1143 1204 1377 1400 1411 1422 1430 1441 2883 2911 2972 2988 3011 3018", "poses_and_their_eV_above_it_on_the_structures_mesh": [["N to 1 Si", 0.0], ["N to 1 Si", 0.02]], "structure_Å": "C1 0.00 0.00 2.62; H2 0.73 -0.68 2.16; H3 0.07 -0.09 3.72; H4 -1.01 -0.28 2.28; N5 0.31 1.40 2.19; C6 1.72 1.73 2.59; H7 1.95 2.78 2.35; H8 1.86 1.55 3.67; H9 2.41 1.09 2.02; Si10 -0.80 2.51 3.03; F11 -2.31 2.06 2.87; F12 -0.46 2.38 4.58; F13 -0.54 4.01 2.63; Si(s) -0.11 1.61 0.07"}, "run_times": ["a search for a fragment's poses with the learned potential PET-MAD (93 atoms): 1,267 s on 16 vCPUs (AMD EPYC).", "relaxations with a learned potential, and not DFT (93 atoms): 38 s on one shared H100.", "rev-vdW-DF2 relaxation of a slab, 6 runs (80 to 93 atoms): 40 to 352 s each on 16 vCPUs (AMD EPYC, Intel Xeon).", "rev-vdW-DF2 single point on a slab, with a search for lower electronic states, 3 runs (80 to 93 atoms): 38 to 545 s each on 16 vCPUs (AMD EPYC, Intel Xeon).", "r²SCAN+rVV10 single point on a slab, with a search for lower electronic states, 2 runs (80 to 93 atoms): 155 to 477 s each on 16 vCPUs (AMD EPYC, Intel Xeon).", "optB88-vdW single point on a slab, with a search for lower electronic states, 2 runs (80 to 93 atoms): 35 to 60 s each on 16 vCPUs (AMD EPYC).", "RPBE single point on a slab, with a search for lower electronic states, 2 runs (80 to 93 atoms): 28 to 68 s each on 16 vCPUs (AMD EPYC, Intel Xeon).", "rev-vdW-DF2 force constants of an adsorbate by finite differences in the DFT code, 3 runs (93 atoms): 421 to 936 s each on 16 vCPUs (AMD EPYC, Intel Xeon)."]}